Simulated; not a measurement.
{"formula": "Al2O3", "space_group": "C2/m", "property": "point defect", "of": {"defect": "interstitial O"}, "method": {"name": "DD-RSH-CAM supercell at one k-point, with the atoms relaxed from where r²SCAN left them after a search in PBEsol, and corrected for its size, with r²SCAN's changes of energy in a larger supercell of 190 atoms", "program": "VASP 6.6.1, with our DFT code for the band gap and the permittivities, and pydefect 0.10.1 for the correction", "known_error": "This sort of defect wasn't checked systematically, but donors' levels deeper than 0.1 eV were 0.4 eV from measured ones on average, and anion vacancies' 0.2 eV; those tests had no larger supercell and no relaxation in the hybrid."}, "notes": ["Charges from 0 to −2 were calculated, in a supercell of 100 atoms whose images lie 10.2 Å apart. There, at one mean-value k-point, away from Γ, VASP relaxed 23 defect structures with PBEsol, and then, with r²SCAN, the best at each charge that the defect held. A relaxation stops, often at its first step in the second functional, once it is predicted to gain under 4 meV more in the first or 8 meV in the second, and that gain is counted. One that runs out of steps may have up to 50 meV left. The size correction (after Kumagai and Oba) uses a static permittivity of 8.0 to 8.5 by axis.", "Each charge's spin was chosen at a k-point that splits degenerate levels, and in PBEsol unless another came close there, so a higher one may be the true one. Only its likeliest places were calculated, so a lower one may have been missed. Only the nearest neighbours are listed, so longer bonds may be left out.", "The remaining notes are on the crystal's structure and ground state.", "A real form can lie above another if it is made at high pressure or temperature. DFT can also misrank two forms, as r²SCAN puts rutile above anatase, and hcp Co above bcc.", "The gap in r²SCAN is typically 20 to 30% too narrow, by our tests."], "caution": "Some of these results are doubtful; see the notes after them.", "structure": {"cell": {"a": 11.809, "b": 2.91, "c": 5.62, "beta": 104.05}, "sites": [["Al", "4i", 0.0904, 0, 0.2957], ["Al", "4i", 0.342, 0, 0.1828], ["O", "4i", 0.1606, 0, 0.6089], ["O", "4i", 0.1735, 0, 0.067], ["O", "4i", 0.4952, 0, 0.7573]], "relaxed_in": "r²SCAN", "starting_structure": "a measured one from the Crystallography Open Database"}, "values": {"host_band_gap_eV": 8.69, "stable_charges": [0, -1, -2], "further_charges_may_be_stable": true, "transition_levels": [{"charges": "0/-1", "above_valence_band_eV": 4.81, "below_conduction_band_eV": 3.89}, {"charges": "-1/-2", "above_valence_band_eV": 4.91, "below_conduction_band_eV": 3.78}], "capture_of_a_carrier": {"charge_before": -1, "captures": "hole", "zero_phonon_line_eV": 4.81, "relaxation_energy_eV": 3.17, "mean_phonon_energy_meV": 57, "huang_rhys_factor": 55.6, "classical_barrier_to_nonradiative_capture_eV": 0.21, "emission_peak_if_radiative_eV": 1.64, "emission_width_at_300_K_eV": 1.12}}, "ground_state": {"method": "r²SCAN", "program": "our DFT code", "energy_above_hull_meV_per_atom": 21, "magnetic_order": "none"}, "notes_on_the_results": {"notes": ["VASP then relaxed the perfect cell and three of the defect's structures in DD-RSH-CAM, on the same lattice. The perfect cell's atoms moved by up to 0.03 Å, which gained 0.08 eV, and the defect's structures were given the same moves beforehand. The valence-band top is the perfect cell's highest level, moved by r²SCAN's step from its k-point to the true top. The gap of 8.69 eV is DD-RSH-CAM's by our DFT code on r²SCAN's structure, plus the 0.02 eV by which relaxing widened it at the cell's k-point. DD-RSH-CAM's share of exact exchange falls from 100% at short range to 34% at long range, which is the inverse of the crystal's electronic permittivity, and is half way between at 0.3 Å.", "With r²SCAN, VASP also relaxed the states that are stable or nearly so in a larger supercell, of 190 atoms whose images lie 12.9 Å apart, and corrected them likewise. That changed their energies by −0.07 eV at 0, −0.12 eV at −1 and −0.14 eV at −2. DD-RSH-CAM wasn't run in that cell, and its energies at those charges are given the same changes.", "As the Fermi level rises through the gap, the defect's charge goes from 0 to −1, then −2. (0/−1) lies 4.81 eV above the valence-band top and 3.89 eV below the conduction-band bottom. (−1/−2) lies 4.91 eV above the valence-band top and 3.78 eV below the conduction-band bottom. No positive state was found to be stable in the gap.", "Counting from the valence-band top, the study from r²SCAN's energies, in HSE06's gap of 6.6 eV, has (0/−1) at 3.19 eV; (−1/−2) at 3.41 eV. That puts (0/−1) 3.37 eV and (−1/−2) 3.15 eV below HSE06's conduction-band bottom.", "At a charge of −2, it has 3 Al at 1.90 Å and 3 O at 2.26 to 2.31 Å, and one O atom has moved 0.8 Å away from it. At a charge of −1, with one unpaired electron and 67% of the atoms' spin on one O, it has 2 Al at 1.90 Å and 2 O at 2.04 Å. At a charge of 0, it has 1 O at 1.43 Å.", "The defect's own relaxation in DD-RSH-CAM gained 0.48 eV at 0, 0.04 eV at −1 and 0.06 eV at −2.", "At a charge of −1 the defect can capture a hole from the valence-band top, which frees 4.81 eV. The atoms then move, by 3.4 amu^½ Å in mass-weighted distance, and give 3.17 eV to phonons, so the emission peaks at 1.64 eV. Of that relaxation, 0.43 eV is the correction for the cell's size, mostly for the ions' polarisation beyond it. The motion and its forces are only those within the cell. By the forces that set off that motion, the phonons' mean energy is 57 meV, and so the Huang–Rhys factor is 56. That makes the band 1.00 eV wide at half its height in the cold, and 1.12 eV at 300 K. The two states' parabolas cross 0.21 eV up, which is the classical barrier to capture without light. Any error in DD-RSH-CAM's gap passes into these energies. Stiff modes rule the phonons' mean energy, so the Huang–Rhys factor is a lower bound. This hybrid's light wasn't checked against measurement.", "No run was made at a positive charge, since the search stops where PBEsol shows no level of the defect's own for more holes, so such a state isn't ruled out.", "The charge −1 is stable by only 0.05 eV, which is within this method's error, so it may not be stable at all. In our tests on nine oxides of Zn, Cd or main-group metals, DD-RSH-CAM's gap was always wider than the measured one, by 0.7 eV on average. So this gap may be too wide, and levels may lie nearer one edge or both than is given.", "The remaining notes are on the crystal's structure and ground state.", "The crystal lies 21 meV per atom above another structure of this formula, a measured one (COD 2300448) in space group R-3c."]}, "run_times": {"this_property": ["Our DFT code, r²SCAN DFPT permittivity and Born charges with their ground state (10 atoms, 96 k-points, further k-points of its own for the field's response): 11 s on 4 vCPUs (Intel Xeon 6975P-C).", "Our DFT code, RPA@r²SCAN dielectric matrix at one q-point with its ground state (10 atoms, 6 k-points, 841 empty bands, 150 eV screening cutoff): 10 s on 4 vCPUs (AMD EPYC).", "Our DFT code, DD-RSH-CAM single point (10 atoms, 80 k-points): 19 s on 16 vCPUs (Intel Xeon).", "Our DFT code, DD-RSH-CAM's screened stand-in single point with band energies (10 atoms, 80 k-points, bands at 3 k-points): 31 s on 16 vCPUs (AMD EPYC).", "Our DFT code, r²SCAN single point (10 atoms, 96 k-points): 4 s on 4 vCPUs (AMD EPYC 9R45).", "Our DFT code, HSE06 single point with band energies (10 atoms, 80 k-points, bands at 3 k-points): 26 s on 16 vCPUs (AMD EPYC).", "Our DFT code, r²SCAN single point with band energies (10 atoms, 200 k-points, bands at 4 k-points): 7 s on 4 vCPUs (AMD EPYC).", "Our DFT code, r²SCAN DFPT Γ-point phonons, permittivity and Born charges with their ground state (10 atoms, 96 k-points, further k-points of its own for the field's response): 26 s on 4 vCPUs (Intel Xeon 6975P-C).", "pydefect, finite-size charge corrections, 18 runs: 2 to 5 s each on 4 vCPUs, summing to 42 s.", "Its runs, timed or not, include those on the perfect crystal, and the semilocal search for the defect's structures."]}}